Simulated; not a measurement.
{"material": "amorphous SiO₂/largely crystalline HfO₂ with an oxide layer of Mo, at 10.9×10¹⁴ cations/cm²", "family": "thinner and thicker dipole layers between amorphous silica and largely crystalline hafnia", "design": {"dopant": "Mo", "codopant": null, "share": 50, "cations": 12}, "added_cations_1e14_per_cm2": {"Mo": 10.88}, "method": "Learned potentials made this structure. NEP89 quenched the two films, and PET-MAD relaxed them, and then, with every mass set to 25 u, melted the middle of the stack at 5000 K, held it at 3200 K for 4.5 ps, cooled it to 1400 K in 9 ps and then to 100 K, and relaxed it. r²SCAN at 500 eV (PAW, Γ point, dipole correction) then relaxed it for up to 12 steps, towards 0.12 eV/Å. Atoms tagged 0 stayed where the potentials put them, and those tagged 2 moved as one body. The undoped stacks' and crystalline oxides' values were calculated beforehand in the DFT code, with the same PAW files. A threshold shift is the vacuum step of a blank, which is the same stack with a layer of HfO₂, less this stack's. The blank's layer has as many cations as this one. What HSE06 adds to the blank is taken from a blank with eight. No cell was tested for whether bonds still join the silica to the hafnia.", "check_against_measurements": "At this dose the method failed its check. With La, Al and Y, mean shifts from the blank were 0.37 V off, where predicting no shift gives 0.29, though the three came out in the measured order. From the stack with no layer, which wasn't the check's zero, they were 0.20 V off. The measured values were interpolated or scaled from other doses, and the other elements and quantities are unchecked at this one. No measured shift was compared for Mo.", "limits": "There is no silicon channel, gate metal or fixed charge, and the layer was put at the interface by hand. The potentials have no explicit long-range electrostatics. PET-MAD's energies favour large dipoles more than r²SCAN's do, so it probably exaggerates differences between layers. The slab's free faces can set its gap. The melt's height is fixed by an assumed volume for each oxide, which the added thickness mostly repeats.", "note": "This is one small glass. Its step scatters from glass to glass by 0.6 to 1.2 V, depending on the layer, so only the mean of many is a prediction. A state's shares are as the DFT code divides it among the atoms, and another division would give other shares.", "zero_of_the_shifts": "The blank only adds HfO₂ to HfO₂, which should shift nothing, yet its vacuum step lies 0.41 ± 0.05 V from that of the stack with no layer, for an unknown cause. So the zero of these shifts is unsure by about that much, and those from the blank were mostly more negative than the measured ones.", "threshold_shift_of_all_cells_V": {"mean": -0.455, "standard_error": 0.092, "cells": 126, "mean_from_the_stack_with_no_layer": -0.041}, "r2SCAN": {"vacuum_step_hafnia_less_silica_eV": -1.998, "slab_gap_eV": 2.36, "highest_filled_state_shares": {"O": 0.96, "Si": 0.04, "Hf": 0.0, "Mo": 0.0}, "lowest_empty_state_shares": {"O": 0.37, "Si": 0.0, "Hf": 0.04, "Mo": 0.59}, "threshold_shift_V": -0.048, "largest_force_left_eV_per_angstrom": 1.705, "dopants": {"Mo": {"effective_coordination_number": 4.01, "oxygen_bond_angstrom": 1.796, "share_of_its_oxygens_on_Si": 0.12, "share_of_its_oxygens_on_Hf": 0.49}}, "Si_O_Si_bridges": 45, "oxygens_on_one_Si": 6, "O_O_bonds": 0}, "structure_from_the_learned_potentials": {"cell_angstrom": [10.5, 10.5, 33.0], "elements": "O O O O Si O O Si O O O Si O O Si O O Si O O O O O O O O O O Si O Si O Si O O Si O Si O O O O Si O Si O O Si O O Si Si Si O O Si O O O O O Si Si O Si Si O Si Si Si O O O O O O O O O O Hf Hf Hf Hf Hf O Hf O O Hf Hf O O O O O O O O Hf O O O Hf Hf O Hf O O Hf Hf O Hf O O Hf O O O O O O Hf O O Hf Hf Hf O O Hf Hf Hf O Hf O O O O O O O O O O O O Mo O Mo O O O Mo O O O O O O O Mo Mo Mo O O O O Mo O O O O O O O O O O O O O Mo O Mo O Mo O Mo Mo O O", "tags": "010000101011000010001100101101100111011101101010101010001111111000110110212121212221211122121222221122121221111222212111122112112111222211111221111111111111111111111111111111111111111111111111", "positions_angstrom": [[1.927, 1.31, 7.711], [7.738, 7.712, 12.429], [3.949, 4.829, 5.939], [0.362, 1.265, 5.59], [1.901, 1.433, 6.078], [4.692, 8.739, 5.455], [7.314, 5.097, 12.953], [2.369, 4.428, 6.069], [3.522, 9.631, 16.705], [0.579, 6.617, 7.513], [9.58, 5.824, 12.194], [7.394, 3.949, 11.826], [9.398, 4.539, 7.29], [5.057, 4.369, 8.14], [8.849, 8.543, 6.135], [2.846, 0.21, 5.563], [0.896, 9.425, 11.895], [0.757, 1.27, 8.827], [10.086, 7.746, 5.414], [2.122, 8.178, 5.934], [8.968, 10.055, 12.493], [8.883, 3.31, 11.542], [7.41, 8.107, 5.502], [7.438, 3.297, 8.516], [5.157, 2.65, 9.982], [5.612, 6.641, 6.749], [4.836, 7.819, 9.48], [2.362, 8.268, 10.037], [5.364, 5.053, 6.709], [6.39, 10.268, 17.284], [4.892, 2.556, 11.588], [6.166, 9.104, 7.573], [8.04, 3.655, 7.039], [1.353, 6.361, 11.373], [0.073, 5.004, 9.621], [9.15, 8.472, 9.259], [9.86, 1.13, 8.022], [10.495, 10.475, 12.757], [4.338, 1.088, 11.935], [0.294, 2.477, 9.825], [2.357, 2.89, 5.516], [8.0, 9.182, 10.154], [8.331, 6.35, 13.08], [6.804, 4.389, 6.228], [10.434, 2.8, 11.371], [1.598, 4.3, 7.525], [4.129, 8.904, 11.789], [5.981, 8.136, 6.266], [6.459, 10.022, 12.062], [1.528, 5.65, 5.315], [5.007, 10.214, 11.418], [9.491, 1.085, 6.435], [6.078, 3.766, 9.266], [8.904, 10.156, 5.984], [3.611, 9.394, 7.761], [0.962, 7.053, 5.996], [6.338, 2.799, 12.29], [0.034, 9.283, 9.315], [9.452, 7.139, 10.068], [1.678, 0.422, 9.907], [6.736, 4.64, 10.478], [7.807, 9.202, 11.797], [3.759, 7.753, 10.697], [8.875, 8.168, 7.709], [4.966, 9.235, 8.652], [0.256, 5.11, 8.028], [2.512, 5.48, 13.752], [10.36, 6.079, 10.827], [3.306, 9.262, 6.162], [1.295, 9.429, 10.333], [5.13, 10.358, 9.782], [8.444, 2.309, 6.215], [2.589, 6.602, 27.623], [0.67, 0.284, 22.063], [2.585, 1.353, 27.626], [10.276, 5.212, 17.436], [6.086, 9.042, 27.682], [2.921, 2.982, 23.652], [4.334, 1.393, 25.672], [2.566, 0.383, 24.104], [9.587, 5.231, 26.152], [4.337, 2.646, 27.256], [0.838, 7.895, 27.254], [6.121, 4.18, 22.263], [7.836, 7.895, 27.253], [9.622, 2.695, 23.717], [1.092, 1.715, 23.488], [9.464, 0.205, 24.062], [7.836, 1.395, 25.671], [0.837, 2.645, 27.254], [2.873, 3.815, 21.711], [2.587, 9.043, 27.685], [2.521, 5.155, 16.835], [0.838, 4.116, 25.866], [0.833, 1.394, 25.67], [2.587, 3.794, 27.683], [9.585, 6.599, 27.624], [7.834, 6.645, 25.669], [6.033, 7.964, 23.724], [0.757, 4.656, 19.163], [6.085, 6.602, 27.624], [9.587, 3.791, 27.677], [7.734, 5.433, 22.079], [2.589, 10.481, 26.157], [4.283, 2.688, 18.966], [6.086, 1.353, 27.626], [6.086, 5.232, 26.153], [0.987, 6.845, 19.152], [10.002, 4.909, 20.844], [7.823, 6.828, 23.529], [4.243, 1.349, 23.513], [7.836, 9.368, 25.866], [6.087, 10.482, 26.156], [9.587, 9.039, 27.677], [6.087, 3.793, 27.68], [7.833, 1.56, 23.56], [4.334, 6.643, 25.667], [8.734, 1.83, 16.766], [7.83, 0.255, 22.033], [6.266, 1.806, 19.203], [4.337, 5.188, 22.301], [4.336, 4.116, 25.866], [4.336, 7.894, 27.254], [7.942, 8.239, 22.164], [6.114, 5.472, 24.008], [7.837, 2.646, 27.254], [2.867, 7.274, 20.464], [4.404, 6.772, 23.549], [4.337, 9.366, 25.867], [10.002, 7.99, 23.731], [9.508, 9.573, 22.352], [6.109, 9.43, 22.255], [9.588, 10.481, 26.154], [0.84, 9.368, 25.867], [2.587, 5.231, 26.153], [7.836, 4.118, 25.865], [5.996, 2.668, 23.509], [0.79, 3.468, 22.244], [4.589, 0.121, 21.997], [1.284, 7.289, 21.985], [4.961, 6.508, 16.094], [9.587, 1.349, 27.626], [0.836, 6.642, 25.669], [2.357, 5.74, 23.939], [5.008, 4.457, 18.092], [2.212, 9.145, 20.34], [6.147, 0.174, 24.022], [8.797, 5.509, 16.228], [2.487, 2.986, 14.656], [10.241, 9.319, 15.75], [10.026, 3.02, 19.011], [8.626, 9.209, 15.277], [9.959, 9.02, 20.44], [4.138, 5.842, 17.386], [4.317, 1.918, 17.062], [2.659, 8.268, 24.022], [0.343, 0.126, 17.071], [3.899, 7.036, 18.727], [4.327, 7.788, 21.753], [3.78, 3.68, 12.002], [8.746, 0.48, 18.98], [1.508, 3.905, 15.667], [10.047, 1.639, 17.788], [4.73, 0.271, 16.371], [7.649, 6.314, 17.163], [3.59, 0.811, 19.452], [4.978, 0.341, 14.709], [0.172, 1.5, 12.283], [7.001, 0.247, 18.921], [0.41, 10.352, 14.304], [0.863, 0.907, 19.429], [0.14, 4.417, 14.784], [6.437, 9.557, 20.08], [2.604, 1.713, 21.734], [8.607, 6.746, 19.599], [4.787, 3.244, 20.915], [2.443, 3.386, 19.391], [2.209, 5.399, 20.676], [0.538, 7.824, 15.586], [8.039, 4.056, 15.862], [1.075, 3.873, 11.915], [0.951, 2.691, 16.904], [9.879, 7.766, 19.174], [8.023, 3.041, 21.932], [2.52, 5.064, 12.122], [9.558, 5.37, 23.815], [1.269, 7.28, 23.732], [9.487, 8.533, 17.654], [9.48, 4.149, 22.376], [2.142, 0.42, 20.434], [3.795, 6.27, 11.351], [8.747, 6.517, 14.617]]}, "structure_after_r2SCAN": {"cell_angstrom": [10.5, 10.5, 33.0], "elements": "O O O O Si O O Si O O O Si O O Si O O Si O O O O O O O O O O Si O Si O Si O O Si O Si O O O O Si O Si O O Si O O Si Si Si O O Si O O O O O Si Si O Si Si O Si Si Si O O O O O O O O O O Hf Hf Hf Hf Hf O Hf O O Hf Hf O O O O O O O O Hf O O O Hf Hf O Hf O O Hf Hf O Hf O O Hf O O O O O O Hf O O Hf Hf Hf O O Hf Hf Hf O Hf O O O O O O O O O O O O Mo O Mo O O O Mo O O O O O O O Mo Mo Mo O O O O Mo O O O O O O O O O O O O O Mo O Mo O Mo O Mo Mo O O", "tags": "010000101011000010001100101101100111011101101010101010001111111000110110212121212221211122121222221122121221111222212111122112112111222211111221111111111111111111111111111111111111111111111111", "positions_angstrom": [[1.927, 1.31, 7.711], [7.463, 7.537, 12.352], [3.949, 4.829, 5.939], [0.362, 1.265, 5.59], [1.901, 1.433, 6.078], [4.692, 8.739, 5.455], [7.196, 4.936, 13.044], [2.369, 4.428, 6.069], [2.745, 10.226, 16.49], [0.579, 6.617, 7.513], [9.358, 5.708, 12.125], [7.282, 3.819, 11.871], [9.398, 4.539, 7.29], [5.057, 4.369, 8.14], [8.849, 8.543, 6.135], [2.846, 0.21, 5.563], [0.857, 9.412, 11.957], [0.757, 1.27, 8.827], [10.086, 7.746, 5.414], [2.122, 8.178, 5.934], [8.84, 9.792, 12.44], [8.763, 3.16, 11.599], [7.41, 8.107, 5.502], [7.438, 3.297, 8.516], [5.14, 2.55, 9.916], [5.612, 6.641, 6.749], [4.737, 7.803, 9.433], [2.169, 8.166, 10.016], [5.364, 5.053, 6.709], [5.546, 10.638, 17.453], [4.788, 2.445, 11.504], [6.166, 9.104, 7.573], [8.04, 3.655, 7.039], [1.18, 6.306, 11.545], [0.103, 4.973, 9.624], [9.046, 8.432, 9.28], [9.86, 1.13, 8.022], [10.312, 10.303, 12.802], [4.211, 0.992, 11.894], [0.253, 2.37, 9.934], [2.357, 2.89, 5.516], [7.807, 9.035, 10.127], [8.142, 6.25, 13.044], [6.804, 4.389, 6.228], [10.328, 2.676, 11.473], [1.598, 4.3, 7.525], [3.958, 8.809, 11.723], [5.981, 8.136, 6.266], [6.301, 9.876, 12.103], [1.528, 5.65, 5.315], [4.875, 10.111, 11.408], [9.491, 1.085, 6.435], [6.054, 3.712, 9.26], [8.904, 10.156, 5.984], [3.611, 9.394, 7.761], [0.962, 7.053, 5.996], [6.194, 2.682, 12.28], [-0.157, 9.334, 9.484], [9.411, 7.082, 10.031], [1.653, 0.333, 9.859], [6.663, 4.552, 10.525], [7.613, 9.028, 11.759], [3.614, 7.671, 10.597], [8.875, 8.168, 7.709], [4.966, 9.235, 8.652], [0.256, 5.11, 8.028], [2.67, 5.392, 13.656], [10.265, 6.015, 10.842], [3.306, 9.262, 6.162], [1.19, 9.395, 10.375], [5.116, 10.324, 9.801], [8.444, 2.309, 6.215], [1.722, 6.849, 27.821], [-0.219, 0.536, 22.179], [1.718, 1.6, 27.824], [10.678, 5.182, 17.328], [5.219, 9.289, 27.879], [2.036, 3.207, 23.907], [3.466, 1.64, 25.869], [1.698, 0.614, 24.283], [8.72, 5.478, 26.349], [3.47, 2.893, 27.453], [-0.029, 8.142, 27.451], [5.243, 4.406, 22.55], [6.968, 8.142, 27.451], [8.742, 2.986, 23.971], [0.189, 1.922, 23.681], [8.668, 0.476, 24.238], [6.969, 1.642, 25.868], [-0.03, 2.892, 27.452], [1.966, 4.106, 22.052], [1.72, 9.29, 27.883], [2.658, 5.186, 16.598], [-0.029, 4.363, 26.063], [-0.034, 1.641, 25.867], [1.72, 4.041, 27.881], [8.718, 6.846, 27.821], [6.967, 6.892, 25.866], [5.076, 8.218, 23.775], [-0.007, 4.932, 19.359], [5.218, 6.849, 27.821], [8.72, 4.037, 27.874], [6.867, 5.653, 22.331], [1.722, 10.728, 26.354], [3.519, 2.981, 19.293], [5.219, 1.6, 27.824], [5.219, 5.478, 26.35], [-0.307, 7.007, 19.343], [9.04, 5.015, 20.998], [6.922, 7.061, 23.741], [3.374, 1.591, 23.686], [6.969, 9.615, 26.063], [5.22, 10.729, 26.353], [8.72, 9.286, 27.874], [5.22, 4.04, 27.878], [7.0, 1.819, 23.775], [3.467, 6.89, 25.864], [7.916, 2.013, 16.752], [7.032, 0.511, 22.241], [5.432, 1.998, 19.544], [3.472, 5.41, 22.579], [3.469, 4.363, 26.064], [3.469, 8.14, 27.451], [7.093, 8.479, 22.414], [5.244, 5.748, 24.234], [6.97, 2.893, 27.452], [1.704, 7.57, 20.575], [3.439, 7.069, 23.698], [3.47, 9.613, 26.064], [9.091, 8.277, 24.032], [8.675, 9.777, 22.51], [5.338, 9.764, 22.424], [8.721, 10.728, 26.351], [-0.027, 9.614, 26.065], [1.72, 5.478, 26.351], [6.969, 4.365, 26.062], [5.144, 2.912, 23.805], [-0.106, 3.692, 22.474], [3.73, 0.338, 22.176], [0.229, 7.617, 22.159], [4.9, 7.021, 16.989], [8.72, 1.596, 27.824], [-0.031, 6.889, 25.867], [1.406, 5.924, 24.068], [4.495, 4.789, 18.777], [1.138, 9.477, 20.348], [5.308, 0.42, 24.205], [9.102, 5.766, 16.18], [2.146, 2.997, 14.929], [9.566, 9.484, 15.908], [9.18, 3.476, 18.756], [8.012, 9.43, 15.287], [8.947, 9.199, 20.576], [3.732, 6.064, 17.787], [3.598, 2.387, 17.338], [1.701, 8.449, 24.236], [-0.51, 0.202, 17.242], [2.789, 7.171, 18.892], [3.108, 7.928, 21.893], [3.649, 3.558, 11.843], [7.932, 0.955, 19.145], [1.224, 4.019, 15.896], [9.267, 1.96, 17.738], [4.03, 0.826, 16.448], [8.254, 6.355, 17.606], [2.664, 1.135, 19.657], [4.474, 1.082, 14.848], [-0.035, 1.356, 12.414], [6.24, 0.516, 19.096], [0.045, 10.062, 14.409], [-0.025, 1.41, 19.552], [0.285, 4.904, 14.788], [5.719, 9.803, 20.273], [1.684, 1.983, 21.931], [7.175, 7.185, 19.922], [3.857, 3.383, 21.309], [1.676, 3.757, 19.461], [1.248, 5.655, 20.948], [-0.29, 7.902, 16.31], [8.285, 4.344, 15.804], [0.931, 3.764, 12.028], [0.137, 2.665, 16.661], [8.533, 7.984, 19.282], [7.132, 3.27, 22.161], [2.434, 4.968, 12.069], [8.75, 5.692, 23.98], [0.298, 7.465, 23.908], [8.046, 9.003, 17.94], [8.587, 4.4, 22.582], [1.178, 0.746, 20.566], [3.624, 6.147, 11.138], [8.581, 6.622, 14.541]]}, "run_times": ["melt and quench of 2 cells with the learned potential PET-MAD, 64 runs (192 atoms): 2,609 to 7,186 s each on 4 vCPUs (AMD EPYC, Intel Xeon).", "r²SCAN relaxation, 127 runs (192 atoms): 134 to 1,825 s each on 16 vCPUs (AMD EPYC, Intel Xeon).", "HSE06 single point, 4 runs (192 atoms): 673 to 874 s each on 16 vCPUs (AMD EPYC)."]}